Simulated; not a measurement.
{"molecule": "FeI3", "what": "How iron triiodide ionises, takes up an electron and breaks into ions, in the gas", "formula": "FeI3", "about": "Each species is calculated as one molecule in vacuum, in its lowest form found. Molecules are chosen to fill series, and some have never been made.", "series": ["The ions of MI3, in the gas", "The ions of FeX3, in the gas", "The ions of FeIₙ, in the gas", "Ions by the loss of I from MI3, in the gas", "Ions by the loss of X from FeX3, in the gas", "Ions by the loss of I from FeIₙ, in the gas"], "method": {"program": "PySCF 2.15.1, with density fitting. Our own code converges most of its orbitals, by direct minimisation, moves the atoms, and does some of its sums in a faster order.", "structures": "Relaxed in ωB97X-D3(BJ) and def2-TZVP (def2-SVP on C and H past 12 atoms), with core potentials beyond Kr, and with diffuse s and p functions for an anion. Differences of its forces gave the harmonic vibrations. Hirshfeld's charges and spins rest on spherical, spin-restricted Hartree–Fock atoms in their ground configurations, with fractional fillings.", "search": "A neutral's shapes, conformers and spins were searched with the learned potential OrbMol-v2, and then with DFT. Each ion was relaxed in its likely spins, first in def2-SVP, from the neutral's structure, from forms that the potential proposed and, with up to 8 atoms, from stretched and bent ones. It's the lowest form that any start reached, even if its bonds changed. Other isomers weren't searched for, and may lie lower.", "energies": "Differences of single points on those structures, with all electrons and scalar relativity (X2C), in x2c-TZVPPall with diffuse s, p and d functions (on H, x2c-TZVPall with a diffuse s). Each electronic state is the lowest found in ωB97X-D3(BJ), and the other methods start from it. Open shells are unrestricted, and so is a singlet where that was found to lower it. The main method is ωB97M-V, whose VV10 term is added after convergence, and B2GP-PLYP is a double hybrid. Each species has the spin that is lowest in ωB97M-V, unless all three other functionals put another lower. PBE0, and r²SCAN more so, tend to spread a hole or an extra electron too widely, which makes such ions too stable. An anion counts only if it holds its electron, in ωB97M-V and at its own structure, since the energy of one that doesn't depends on the basis.", "CCSD(T)": "On BHandHLYP's determinant of the same state, in x2c-QZVPPall with diffuse s to f functions (on H, x2c-TZVPPall with diffuse s and p). The empty orbitals are cut to the natural ones with fillings over about 10⁻⁴, and MP2 adds the rest. The valence is correlated, with the outer core of groups 1 to 12 and the filled d shell of groups 13 and 14. It isn't extrapolated to a complete basis.", "shared_terms": "Every method's value includes the same spin–orbit shift, from two-component X2C with Boettger's screening, in a split-valence basis, with 30% exact and 70% non-collinear Slater exchange, whose spin part is scaled where a transition metal's spin would otherwise change. In tests that scaling itself lowered a state by up to 0.14 eV (2% of an ionisation energy), and which states had it isn't recorded. The shift can also miss much of a degenerate level's lowering, which matters most in small radicals of heavy metals. Adiabatic values and thresholds are for 0 K, with the same unscaled zero-point energies. Vertical ones have none. An affinity is positive where the anion lies below the neutral.", "neutrals_whose_search_was_refined_in_PBE0-D3(BJ)_in_dft": ["FeI3", "FeI2"]}, "checks_against_measurements": ["On 24 measured vertical ionisation energies of transition metals' compounds (d⁰ and d¹⁰ halides and oxides, metallocenes and two carbonyls), ωB97M-V is off by a mean of 0.22 eV (2.3%), which passes the limit of 5% that was set beforehand, as do its trends. It had no case like this one, so this counts as unchecked.", "On 23 measured adiabatic ionisation energies of transition metals' compounds (small oxides, carbonyls, Cp compounds and three monofluorides), ωB97M-V is off by a mean of 0.22 eV (2.9%), which passes the limit of 5% that was set beforehand, as do its trends. It had no case like this one, so this counts as unchecked.", "On 36 measured adiabatic electron affinities of transition metals' compounds (mostly oxides and carbonyls, with only two halides), ωB97M-V is off by a mean of 0.20 eV (9.8%), which passes the limit of 12% that was set beforehand, as do its trends. It had no case like this one, so this counts as unchecked.", "On 14 measured vertical detachment energies (two thirds of them of metal halides' closed-shell anions), ωB97M-V is off by a mean of 0.13 eV (2.7%), but that is too few to judge. It gave no value for 1 more. Its mean signed error is -2.0%, and its largest is 0.22 eV. Its differences between related molecules are 17% off, and 5 of the 5 that are clearly not zero have the right sign. The other methods' mean errors are PBE0-D3(BJ) 11.1% on 14, r²SCAN-D4 15.0% on 14, B2GP-PLYP-D3(BJ) 5.4% on 14, CCSD(T) 1.2% on 14.", "On 16 measured thresholds of dissociative ionisation (of halomethanes, three hydrides and three carbonyls), ωB97M-V is off by a mean of 0.25 eV (2.1%), which passes the limit of 3% that was set beforehand, as do its trends. It had no case like this one, so this counts as unchecked.", "Vertical affinities and the other thresholds have no check of their own."], "check_of_the_search": "120 of these molecules, of up to 25 atoms, were drawn at random and calculated again from other starts, with twice the search. Of 63 main-group ones, 59 kept their ionisation energies and adiabatic affinity within 0.05 eV (about 0.5% of an ionisation energy), and in 1 a value changed by over 0.2 eV or only one search found the ion. Of 57 with a transition metal, 54 kept their ionisation energies and adiabatic affinity within 0.05 eV (about 0.5% of an ionisation energy), and in none a value changed by over 0.2 eV or only one search found the ion.", "check_in_a_second_code": "Psi4 1.11 repeated ωB97M-V's single points for 56 small molecules drawn at random, from its own first guess and with no search for the electronic state. Of 99 adiabatic ionisation energies and affinities, 88 agree within 0.02 eV (about 0.2% of an ionisation energy, or 1% of an affinity), and 9 differ by over 0.1 eV. In 8 of those Psi4's total energies are the higher, as they would be if it stopped in a higher state. The median difference is 0.3 meV. ", "doubts": ["ωB97X-D3(BJ)'s bonds from iodine to heavy atoms are often 1 to 2% shorter than PBE0-D3(BJ)'s, and probably too short and stiff. We estimate that this lowers every method's vertical affinity and detachment energy by about 0.05 eV for each iodine, and by up to 0.3 eV (10 to 17%) in SnI4.", "Some of these results are doubtful; see the notes after them."], "ionisation": {"vertical_ionisation_energy": {"eV": {"ωB97M-V": 9.17, "PBE0-D3(BJ)": 8.97, "r²SCAN-D4": 8.89, "B2GP-PLYP-D3(BJ)": 8.95, "CCSD(T)": 9.15}, "agreement": "They agree on its sign, and span 0.28 eV (3% of ωB97M-V's).", "of_which_eV": {"spin–orbit": -0.17}}, "adiabatic_ionisation_energy": {"the_ion_is": "rearranged", "eV": {"ωB97M-V": 8.75, "PBE0-D3(BJ)": 9.01, "r²SCAN-D4": 9.55, "B2GP-PLYP-D3(BJ)": 8.95, "CCSD(T)": 9.12}, "agreement": "They agree on its sign, and span 0.80 eV (9% of ωB97M-V's).", "of_which_eV": {"zero-point": -0.01, "spin–orbit": -0.02}}, "the_ion's_relaxation_from_the_neutral's_structure_in_ωB97M-V_eV": -0.56, "the_orbital_that_is_emptied_in_ωB97M-V": {"percent_on": {"I 5p": 100}, "rms_radius_Å": 2.8, "without_that_electron_it_is_a": "septet"}, "notes": ["FeI3⁺ has 1 new I–I contact at a bonding distance (2.66 Å).", "A spectrum is unlikely to show the adiabatic value, since that form is so unlike the neutral, and a barrier may lie between them.", "In the search's def2-SVP, the lowest form with the neutral's bonds is a triplet 0.4 eV higher, which may not be a minimum."]}, "attachment": {"vertical_electron_affinity": {"eV": {"ωB97M-V": 4.26, "PBE0-D3(BJ)": 3.82, "r²SCAN-D4": 3.43, "B2GP-PLYP-D3(BJ)": 3.93, "CCSD(T)": 3.83}, "agreement": "They agree on its sign, and span 0.83 eV (19% of ωB97M-V's).", "of_which_eV": {"spin–orbit": -0.05}}, "adiabatic_electron_affinity": {"eV": {"ωB97M-V": 4.51, "PBE0-D3(BJ)": 4.06, "r²SCAN-D4": 3.61, "B2GP-PLYP-D3(BJ)": 4.2, "CCSD(T)": 4.07}, "agreement": "They agree on its sign, and span 0.90 eV (20% of ωB97M-V's).", "of_which_eV": {"zero-point": 0.01, "spin–orbit": -0.05}}, "anion's_vertical_detachment_energy": {"eV": {"ωB97M-V": 4.64, "PBE0-D3(BJ)": 4.15, "r²SCAN-D4": 3.68, "B2GP-PLYP-D3(BJ)": 4.32, "CCSD(T)": 4.17}, "agreement": "They agree on its sign, and span 0.96 eV (21% of ωB97M-V's).", "of_which_eV": {"spin–orbit": -0.06}}, "the_ion's_relaxation_from_the_neutral's_structure_in_ωB97M-V_eV": -0.23, "the_extra_electron's_orbital_in_the_relaxed_anion_in_ωB97M-V": {"percent_on": {"Fe 3d": 93, "Fe 4s": 6}, "rms_radius_Å": 0.9, "without_that_electron_it_is_a": "sextet"}}, "breaking": {"a_threshold_is": "The least energy that an electron has to bring, for two parts at rest in their lowest forms. An ion can appear later than that, since no barrier or rate of breaking is calculated, and attachment happens only at the molecule's resonances, which aren't calculated either. A negative threshold means that the step gives out energy. To break a bond into neutrals or an ion pair, an electron usually has to excite the molecule first, which can take several eV more than the energy given. Only the breaks that are listed were calculated, and another, such as one within a ligand or the loss of H2 or HX, may need less.", "breaks": [{"parts": [{"species": "FeI2", "name": "iron diiodide", "spins": {"FeI2": "quintet", "FeI2⁺": "sextet", "FeI2⁻": "quartet"}, "in_ωB97M-V_eV": {"adiabatic ionisation energy": 9.54, "adiabatic electron affinity": 2.51}}, {"species": "I", "name": "iodine atom", "spins": {"I": "doublet", "I⁺": "triplet", "I⁻": "singlet"}, "in_ωB97M-V_eV": {"adiabatic ionisation energy": 10.32, "adiabatic electron affinity": 2.92}}], "thresholds": [{"bond dissociation energy at 0 K": "FeI3 → FeI2 + I", "eV": {"ωB97M-V": 0.89, "PBE0-D3(BJ)": 1.36, "r²SCAN-D4": 1.91, "B2GP-PLYP-D3(BJ)": 1.22, "CCSD(T)": 1.34}, "agreement": "They agree on its sign, and span 1.02 eV (115% of ωB97M-V's).", "of_which_eV": {"zero-point": -0.02, "spin–orbit": -0.25}}, {"dissociative ionisation": "e⁻ + FeI3 → FeI2⁺ + I + 2 e⁻", "eV": {"ωB97M-V": 10.43, "PBE0-D3(BJ)": 10.48, "r²SCAN-D4": 10.54, "B2GP-PLYP-D3(BJ)": 10.38, "CCSD(T)": 10.48}, "agreement": "They agree on its sign, and span 0.16 eV (2% of ωB97M-V's).", "of_which_eV": {"zero-point": -0.02, "spin–orbit": -0.33}, "dissociation_energy_of_FeI3⁺_into_these_in_ωB97M-V_eV": 1.68}, {"dissociative ionisation": "e⁻ + FeI3 → FeI2 + I⁺ + 2 e⁻", "eV": {"ωB97M-V": 11.21, "PBE0-D3(BJ)": 11.72, "r²SCAN-D4": 12.29, "B2GP-PLYP-D3(BJ)": 11.49, "CCSD(T)": 11.6}, "agreement": "They agree on its sign, and span 1.08 eV (10% of ωB97M-V's).", "of_which_eV": {"zero-point": -0.02, "spin–orbit": -0.46}, "dissociation_energy_of_FeI3⁺_into_these_in_ωB97M-V_eV": 2.46}, {"dissociative attachment": "e⁻ + FeI3 → FeI2⁻ + I", "eV": {"ωB97M-V": -1.63, "PBE0-D3(BJ)": -0.88, "r²SCAN-D4": -0.44, "B2GP-PLYP-D3(BJ)": -1.24, "CCSD(T)": -0.94}, "agreement": "They agree on its sign, and span 1.19 eV (73% of ωB97M-V's).", "of_which_eV": {"zero-point": -0.03, "spin–orbit": -0.24}, "dissociation_energy_of_FeI3⁻_into_these_in_ωB97M-V_eV": 2.88}, {"dissociative attachment": "e⁻ + FeI3 → FeI2 + I⁻", "eV": {"ωB97M-V": -2.04, "PBE0-D3(BJ)": -1.61, "r²SCAN-D4": -1.09, "B2GP-PLYP-D3(BJ)": -1.7, "CCSD(T)": -1.6}, "agreement": "They agree on its sign, and span 0.95 eV (47% of ωB97M-V's).", "of_which_eV": {"zero-point": -0.02, "spin–orbit": 0.05}, "dissociation_energy_of_FeI3⁻_into_these_in_ωB97M-V_eV": 2.47}, {"ion pair": "e⁻ + FeI3 → FeI2⁺ + I⁻ + e⁻", "eV": {"ωB97M-V": 7.51, "PBE0-D3(BJ)": 7.51, "r²SCAN-D4": 7.54, "B2GP-PLYP-D3(BJ)": 7.46, "CCSD(T)": 7.54}, "agreement": "They agree on its sign, and span 0.08 eV (1% of ωB97M-V's).", "of_which_eV": {"zero-point": -0.02, "spin–orbit": -0.02}}]}], "notes": ["In ωB97M-V the lowest dissociative ionisation here is e⁻ + FeI3 → FeI2⁺ + I + 2 e⁻, at 10.43 eV. It's the lowest in the other methods too.", "In ωB97M-V the lowest dissociative attachment here is e⁻ + FeI3 → FeI2 + I⁻, at -2.04 eV. It's the lowest in the other methods too."]}, "structures": [{"species": "FeI3", "spin": "sextet", "⟨S²⟩_in_ωB97M-V": 8.77, "spins_relaxed": ["quartet", "sextet"], "in_ωB97X-D3(BJ)": {"parts": [{"part": "Fe", "count": 1, "Hirshfeld_charge_e": 0.31, "Hirshfeld_spin": 3.9}, {"part": "I", "count": 3, "distances_Å": {"Fe–I": 2.44}, "Hirshfeld_charge_e": -0.1, "Hirshfeld_spin": 0.37}], "angles_degrees": {"I–Fe–I": [120]}, "zero_point_energy_eV": 0.061, "harmonic_wavenumbers_cm⁻¹": "50 51 56 168 330 330", "atoms_Å": "Fe 0.000 0.000 0.000; I -0.587 1.165 -2.062; I -1.636 -0.185 1.801; I 2.216 -0.990 0.257"}}, {"species": "FeI3⁺", "spin": "quintet", "⟨S²⟩_in_ωB97M-V": 6.02, "spins_relaxed": ["singlet", "triplet", "quintet", "septet"], "starts_relaxed": {"by the learned potential": 44, "by DFT": 23}, "in_ωB97X-D3(BJ)": {"parts": [{"part": "Fe", "count": 1, "Hirshfeld_charge_e": 0.35, "Hirshfeld_spin": 3.6}, {"part": "I", "count": 2, "distances_Å": {"Fe–I": 2.731}, "Hirshfeld_charge_e": 0.33, "Hirshfeld_spin": 0.07}, {"part": "I", "count": 1, "distances_Å": {"Fe–I": 2.396}, "Hirshfeld_charge_e": -0.02, "Hirshfeld_spin": 0.26}], "angles_degrees": {"I–Fe–I": [58, 150, 152]}, "zero_point_energy_eV": 0.053, "harmonic_wavenumbers_cm⁻¹": "17 26 110 112 240 351", "atoms_Å": "Fe 0.000 0.000 0.000; I -2.130 1.703 -0.140; I -2.371 -0.757 -1.112; I 2.270 -0.431 0.632"}}, {"species": "FeI3⁻", "spin": "quintet", "⟨S²⟩_in_ωB97M-V": 6.01, "spins_relaxed": ["singlet", "triplet", "quintet"], "starts_relaxed": {"by the learned potential": 30, "by DFT": 9}, "in_ωB97X-D3(BJ)": {"parts": [{"part": "Fe", "count": 1, "Hirshfeld_charge_e": 0.14, "Hirshfeld_spin": 3.59}, {"part": "I", "count": 3, "distances_Å": {"Fe–I": 2.552}, "Hirshfeld_charge_e": -0.38, "Hirshfeld_spin": 0.14}], "angles_degrees": {"I–Fe–I": [120]}, "zero_point_energy_eV": 0.052, "harmonic_wavenumbers_cm⁻¹": "45 46 82 137 268 269", "atoms_Å": "Fe 0.000 0.000 0.000; I -0.637 1.230 -2.144; I -1.695 -0.196 1.897; I 2.327 -1.017 0.254"}}], "notes_on_the_results": {"doubts": ["ωB97M-V is 0.69 eV from CCSD(T) for e⁻ + FeI3 → FeI2⁻ + I (and over 0.35 eV for the adiabatic ionisation energy, the adiabatic electron affinity, the vertical electron affinity, the anion's vertical detachment energy and 3 more thresholds), so the main value is unsure.", "CCSD(T) is unsure, since its triples move it by 0.68 eV for e⁻ + FeI3 → FeI2 + I⁺ + 2 e⁻ (and over 0.6 eV for 1 more threshold).", "The spin–orbit shift, which is only rough for a transition metal's ions, is 0.46 eV for e⁻ + FeI3 → FeI2 + I⁺ + 2 e⁻ (and over 0.3 eV for 1 more threshold).", "The quartet of FeI2⁺ lies too close to its sextet to be sure of its spin.", "In r²SCAN-D4 the adiabatic ionisation energy is above the vertical one, by up to 0.52 eV in electronic energy, which a method's own lowest structures and states couldn't give. These are single points on ωB97X-D3(BJ)'s, so at least one of the two values is poor there."]}, "run_times": ["ωB97X-D3(BJ) relaxations of a neutral species, with its vibrations, and its single points in four functionals and with spin–orbit coupling, and its ions at that structure, its Hartree–Fock orbitals and its dipole in small fields, in PySCF (4 atoms): 915 s on 8 vCPUs (AMD EPYC).", "CCSD(T) in a quadruple-zeta basis, in PySCF, 6 runs (4 atoms): 767 to 1,274 s each on 16 vCPUs (AMD EPYC, Intel Xeon).", "search over the ions' shapes, conformers and spins, with the learned potential OrbMol-v2, 2 runs (3 to 4 atoms): 25 to 30 s each on 4 vCPUs (AMD EPYC, Intel Xeon).", "ωB97X-D3(BJ) relaxations of a cation, with its vibrations, and its single points in four functionals and with spin–orbit coupling, in PySCF (4 atoms): 2,686 s on 8 vCPUs (AMD EPYC).", "ωB97X-D3(BJ) relaxations of an anion, with its vibrations, and its single points in four functionals and with spin–orbit coupling, in PySCF (4 atoms): 1,028 s on 8 vCPUs (AMD EPYC).", "ωB97X-D3(BJ) relaxations of a neutral species, with its vibrations, and its single points in four functionals and with spin–orbit coupling, and its ions at that structure, its Hartree–Fock orbitals and its dipole in small fields, in PySCF, 2 runs (1 to 3 atoms): 43 to 1,008 s each on 4 vCPUs (AMD EPYC).", "CCSD(T) in a quadruple-zeta basis, in PySCF, 6 runs (3 atoms): 351 to 660 s each on 8 vCPUs (AMD EPYC, Intel Xeon).", "ωB97X-D3(BJ) relaxations of a cation, with its vibrations, and its single points in four functionals and with spin–orbit coupling, in PySCF, 2 runs (1 to 3 atoms): 61 to 990 s each on 4 vCPUs (AMD EPYC).", "ωB97X-D3(BJ) relaxations of an anion, with its vibrations, and its single points in four functionals and with spin–orbit coupling, in PySCF, 2 runs (1 to 3 atoms): 39 to 826 s each on 4 vCPUs (AMD EPYC).", "CCSD(T) in a quadruple-zeta basis, in PySCF, 3 runs (1 atoms): 11 to 45 s each on 4 vCPUs (AMD EPYC)."]}